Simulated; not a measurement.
{"formula": "K2RuF5", "space_group": "C2/m", "property": "relaxed structure and formation energy", "method": {"name": "r²SCAN", "program": "dft", "known_error": "On oxides and halides in our tests, it missed measured formation enthalpies by 0.07 eV per atom and volumes by 1% on average. Its competing phases and elements may have used any of our builds. Put on one zero, their energies agreed within 0.13 meV per atom in nine of ten, but about one magnetic run in fifty ended in another state."}, "notes": ["A learned potential took the relaxation's first steps, and DFT finished it. No distortion of lower symmetry was looked for, except any that an order of spins or orbitals brings, so the crystal may be unstable against one.", "The hull is built from a list of measured and predicted phases of these elements, in the same method. Most of those were relaxed by a learned potential and then loosely by DFT, which in a few left the potential's cell as it was.", "In our tests the cohesive energies of 22 transition metals missed by 0.4 eV per atom on average, and a compound carries its elements' errors in proportion.", "A label such as K1 counts that element's sites, in the structure's order.", "The formation energy is relative to bcc K, hcp Ru and F₂ molecules.", "Our list of phases has no other structure of this formula, so none was compared.", "The calculation leaves out spin–orbit coupling, which is strong on Ru, and can change or remove the moments, and with them the order and any gap.", "r²SCAN can choose the wrong magnetic order, or give one to a crystal that really has none."], "caution": "Some of these results are doubtful; see the notes after them.", "structure": {"cell": {"a": 13.068, "b": 5.816, "c": 7.343, "beta": 117.96}, "sites": [["K", "4i", 0.0317, 0, 0.7532], ["K", "4i", 0.3285, 0, 0.7193], ["Ru", "4i", 0.3125, 0, 0.2219], ["F", "4e", 0.25, 0.25, 0], ["F", "4i", 0.158, 0, 0.2116], ["F", "4i", 0.4498, 0, 0.1758], ["F", "8j", 0.133, 0.2547, 0.5674]], "relaxed_in": "r²SCAN", "before_relaxation": {"source": "a guess, made by putting other elements into another crystal's structure, and relaxing or resizing it with learned potentials", "space_group": "C2/m", "cell": {"a": 13.125, "b": 5.772, "c": 7.351, "beta": 118.37}, "sites": [["K", "4i", 0.0297, 0, 0.7543], ["K", "4i", 0.3288, 0, 0.7124], ["Ru", "4i", 0.3121, 0, 0.2162], ["F", "4e", 0.25, 0.25, 0], ["F", "4i", 0.1607, 0, 0.2237], ["F", "4i", 0.4508, 0, 0.17], ["F", "8j", 0.1317, 0.2536, 0.5726]]}}, "values": {"formation_energy_eV_per_atom": -2.509, "energy_above_hull_meV_per_atom": 48, "cohesive_energy_eV_per_atom": 4.06, "band_gap_eV": 0.86, "gap_is_direct": true, "least_direct_gap_eV": 0.86, "density_g_per_cm3": 3.7, "volume_Å3_per_atom": 15.4, "magnetic_order": "antiferromagnetic", "kind_of_order_is_decided_in_this_method": true, "net_moment_μB_per_formula_unit": 0.0, "dimensions_of_bonding": 3, "is_polar": false, "nearest_neighbours_Å": {"Ru–F": 1.98, "K–F": 2.61}, "neighbours": {"K1 and K2": "10 F at 2.61 to 3.07 Å [more F from 3.33 Å]", "Ru": "6 F (4 at 1.98 and 2 at 2.05 Å) [RuF₆ octahedron, angles 85 to 96°]", "F1": "2 Ru at 2.05 Å (180° apart) and 4 K (2 at 2.95 and 2 at 3.07 Å)", "F2 and F3": "1 Ru at 1.98 Å and 4 K (1 at 2.61 to 2.63 and 3 at 2.94 to 2.97 Å)", "F4": "1 Ru at 1.98 Å and 4 K at 2.70 to 2.78 Å"}, "shortest_distances_of_other_pairs_Å": {"K–K": 3.41, "K–Ru": 3.51}, "lowest_mixture_of_other_formulas": [{"formula": "K2RuF6", "space_group": "P-3m1", "share_of_atoms": 0.844, "formation_energy_eV_per_atom": -2.597, "structure_is_by_analogy": true}, {"formula": "KF", "space_group": "Fm-3m", "share_of_atoms": 0.125, "formation_energy_eV_per_atom": -2.929, "structure_is_from": "the Materials Project"}, {"formula": "Ru", "share_of_atoms": 0.031}], "energy_above_that_mixture_meV_per_atom": 48}, "notes_on_the_results": {"notes": ["Through its 6 F, Ru shares corners with 2 Ru (Ru–F–Ru 180°). That count leaves out K.", "The relaxed crystal is itself among the listed phases, one built by analogy with a form of K₂FeF₅.", "The band gap is direct, at the zone-boundary point k = (1, 0, 0). Here k is in the reciprocal axes of the conventional cell.", "Without a U, the gap in r²SCAN of a compound with moments on an open d shell can be several times too narrow."]}, "run_times": {"relaxation_and_ground_state": ["The learned potential PET-MAD, first guess at the structure, which DFT may not use (16 atoms): 10 s on 4 vCPUs (Intel Xeon).", "r²SCAN single point, 5 runs (16 atoms): from 10 s (60 k-points, light settings) to 28 s (60 k-points, spin-polarised, light settings) on 4 vCPUs (Intel Xeon), summing to 1.8 min.", "r²SCAN single point, 16 runs (spin-polarised): from 7 s (16 atoms, 72 k-points, light settings) to 35 s (16 atoms, 180 k-points) on 16 vCPUs (Intel Xeon), summing to 4.8 min.", "r²SCAN relaxation (16 atoms, 72 k-points, spin-polarised, 6 steps): 26 s on 16 vCPUs (Intel Xeon).", "r²SCAN single point with band energies, 2 runs (16 atoms, 180 k-points, spin-polarised): 36 s (bands at 5 k-points) and 76 s (bands at 154 k-points) on 16 vCPUs (Intel Xeon).", "Together these used 2.0 vCPU-hours."]}}